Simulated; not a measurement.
{"material": "amorphous C₆₂Si₂₀N₁₀H₈ at 2.224 g/cm³", "family": "covalent amorphous films", "design": {"base": "C", "second": "N", "second_percent": 10, "third": "H", "third_percent": 8, "fourth": "Si", "fourth_percent": 20, "packing": 76}, "nominal_atomic_percent": {"C": 62.0, "H": 8.0, "N": 10.0, "Si": 20.0}, "method": "One cell of this glass, which learned potentials quenched from the melt and DFT then relaxed. One cell's values scatter about the glass's. Springs hindered gas molecules from forming while it was hot, and where there is Si they also hinder any O from bonding to C or H. The density is an input. So fast a quench leaves far more dangling bonds than a real film has, and the composition may really crystallise or unmix. VASP then calculated the cells in r²SCAN+rVV10 at one k-point, without spin. A cell counts as relaxed if no force is over 0.15 eV/Å. A learned potential proposes how the ions follow a strain or a field, and directions in which it slides are pinned. That can leave one cell's modulus a fifth too high. The moduli are Voigt's averages, an upper bound. Neighbours are counted within 0.4 Å of the sum of their covalent radii but not across four-membered rings, and their means are over the atoms other than hydrogen. The mean bond length averages each kind of bond's median, and leaves out bonds to hydrogen. The formation energy is from the elements' crystals and molecules, whose runs had their own cutoff and k-meshes, with no correction. The electrons' responses are plain r²SCAN's. The spectrum is of independent electrons on a finer mesh, with the empty bands raised by HSE06's shift. The index is at 633 nm, from ε∞ in a finite field, with that spectrum's dispersion. A defect's absorption can pull a cell's index below √ε∞.", "check_against_measurements": {"summary": "Against measurements on deposited films, at their measured densities, this method's mean error, and its root-mean-square error in a change, were: Young's modulus 15% high and 31% (9 cases, and 4 with no value); index 31% high and 76% (10 cases, and 7 with no value); dielectric constant κ 4% low and 23% (13 cases, and 1 with no value). Over amorphous materials of all sorts, they were 1% high and 2% for 50 bond lengths, and 1% high and 13% for 53 coordination numbers. The index did no better than predicting no change. No formation energy or thermal conductivity was compared.", "properties": {"Young's modulus": {"bar": "missed, with an error in a change of 31%, against a bar of 22% and 143% for predicting no change", "least_change_taken_as_resolved": "37%"}, "dielectric constant κ": {"bar": "missed, with an error in a change of 23%, against a bar of 15% and 40% for predicting no change", "least_change_taken_as_resolved": "27%"}, "mean bond length": {"bar": "missed, with an error in a change of 2.7% among films, against a bar of 2% and 22% for predicting no change", "least_change_taken_as_resolved": "4%"}, "mean coordination number": {"bar": "missed, with an error in a change of 13% (15% among films), against a bar of 10% and 69% for predicting no change", "least_change_taken_as_resolved": "17%"}}, "failed": {"refractive index": "an error in a change of 76%, against a bar of 3.5% and 18% for predicting no change"}}, "atoms_in_the_cell": {"C": 65, "H": 8, "N": 10, "Si": 21}, "density_g_per_cm3": 2.224, "youngs_modulus_gpa": 179.572, "mean_coordination": 3.271, "mean_bond_length_angstrom": 1.639, "formation_energy_ev_per_atom": 0.199, "pressure_gpa": -0.176, "bulk_modulus_gpa": 110.882, "shear_modulus_gpa": 72.991, "hse06_gap_between_levels_at_gamma_ev": 0.279, "failures": ["It gave no response to a field. Its gap in r²SCAN is under 0.25 eV, which is too narrow for a finite field."], "structure_from_the_learned_potential": {"cubic_cell_side_angstrom": 10.428, "positions_angstrom": {"C": [[7.185, 3.758, 6.782], [0.419, 3.428, 7.313], [0.283, 3.103, 1.974], [8.993, 1.872, 6.95], [8.143, 0.192, 8.961], [0.691, 0.488, 6.789], [4.384, 3.12, 6.616], [10.275, 5.562, 8.292], [6.313, 4.129, 0.875], [6.863, 2.96, 1.873], [9.066, 10.179, 7.858], [0.77, 4.557, 7.998], [10.088, 7.574, 5.312], [8.701, 0.315, 1.205], [1.216, 4.575, 4.888], [3.964, 5.249, 5.32], [6.779, 9.152, 5.916], [7.783, 6.729, 5.826], [2.553, 2.88, 0.645], [5.652, 10.001, 6.078], [8.299, 6.615, 7.228], [8.819, 0.493, 10.145], [1.637, 5.924, 4.743], [5.707, 0.919, 6.79], [1.4, 3.531, 1.271], [10.228, 4.418, 2.765], [1.979, 9.371, 5.539], [8.547, 4.177, 7.187], [0.741, 5.519, 2.223], [3.184, 10.091, 5.816], [2.033, 8.203, 4.849], [5.542, 1.24, 10.221], [4.441, 9.45, 5.651], [1.61, 4.966, 1.381], [3.122, 0.972, 6.27], [0.207, 3.994, 4.164], [5.246, 5.789, 5.422], [8.932, 6.958, 4.866], [9.202, 8.888, 7.394], [5.452, 7.203, 5.411], [1.777, 1.437, 6.571], [9.479, 3.154, 7.121], [3.231, 7.537, 4.837], [8.96, 5.464, 7.625], [0.287, 8.847, 10.303], [3.555, 3.668, 0.126], [6.693, 7.768, 5.69], [3.482, 3.983, 5.848], [4.347, 1.724, 6.575], [8.768, 4.9, 2.486], [9.796, 0.771, 7.22], [2.977, 6.157, 4.894], [0.775, 9.633, 6.242], [10.165, 8.63, 6.357], [4.405, 8.104, 5.239], [4.307, 1.211, 2.453], [1.476, 2.774, 6.589], [0.309, 6.639, 8.985], [0.414, 7.695, 9.616], [8.363, 7.829, 8.031], [2.128, 3.743, 5.739], [7.352, 0.039, 2.115], [5.965, 6.597, 8.936], [5.505, 5.617, 8.364], [0.926, 7.293, 4.54]], "H": [[1.81, 4.734, 8.237], [8.945, 7.526, 8.909], [4.255, 0.326, 3.097], [4.189, 2.076, 3.116], [7.751, 9.567, 6.117], [10.308, 2.996, 4.438], [8.952, 3.639, 10.207], [9.879, 0.67, 9.94]], "N": [[4.971, 8.758, 1.189], [7.646, 8.338, 0.291], [9.606, 7.888, 2.247], [5.574, 9.336, 8.984], [3.003, 10.239, 0.116], [1.256, 0.495, 1.762], [4.29, 6.061, 1.998], [9.541, 1.109, 3.767], [6.874, 7.125, 2.557], [2.148, 8.148, 1.884]], "Si": [[7.281, 1.919, 6.188], [7.221, 4.114, 3.368], [2.81, 1.164, 1.253], [6.329, 0.455, 8.721], [6.047, 1.323, 1.609], [5.934, 5.631, 2.169], [8.53, 6.73, 2.998], [7.947, 0.811, 3.891], [6.855, 8.169, 9.187], [8.145, 3.987, 0.949], [3.708, 7.558, 1.357], [9.199, 8.871, 0.858], [5.609, 3.882, 7.807], [10.174, 1.249, 2.209], [5.242, 3.139, 10.021], [3.233, 5.443, 0.638], [6.64, 8.623, 1.675], [6.883, 5.018, 5.481], [4.652, 9.939, 10.317], [0.784, 7.311, 2.618], [1.634, 9.488, 0.859]]}}, "structure_relaxed_by_dft": {"cubic_cell_side_angstrom": 10.428, "positions_angstrom": {"C": [[7.187, 3.753, 6.824], [0.449, 3.456, 7.321], [0.276, 3.112, 1.961], [9.002, 1.886, 7.023], [8.162, 0.196, 8.946], [0.693, 0.483, 6.753], [4.384, 3.116, 6.625], [10.273, 5.589, 8.284], [6.292, 4.124, 0.868], [6.884, 2.95, 1.874], [9.111, 10.17, 7.87], [0.807, 4.64, 7.907], [10.097, 7.563, 5.314], [8.703, 0.307, 1.205], [1.225, 4.575, 4.861], [3.982, 5.244, 5.312], [6.789, 9.153, 5.936], [7.79, 6.737, 5.827], [2.544, 2.88, 0.623], [5.661, 10.004, 6.071], [8.28, 6.623, 7.232], [8.821, 0.524, 10.14], [1.644, 5.92, 4.743], [5.71, 0.918, 6.791], [1.391, 3.532, 1.247], [10.227, 4.415, 2.755], [1.982, 9.359, 5.523], [8.543, 4.177, 7.256], [0.726, 5.508, 2.203], [3.186, 10.098, 5.776], [2.035, 8.191, 4.828], [5.543, 1.225, 10.212], [4.448, 9.458, 5.621], [1.594, 4.975, 1.334], [3.114, 0.982, 6.231], [0.187, 3.998, 4.169], [5.258, 5.788, 5.434], [8.933, 6.959, 4.86], [9.243, 8.864, 7.424], [5.46, 7.209, 5.41], [1.763, 1.44, 6.514], [9.491, 3.152, 7.218], [3.242, 7.533, 4.808], [8.935, 5.466, 7.652], [0.3, 8.819, 10.34], [3.542, 3.681, 0.098], [6.696, 7.765, 5.699], [3.493, 3.99, 5.839], [4.356, 1.726, 6.569], [8.76, 4.912, 2.48], [9.823, 0.762, 7.235], [2.991, 6.157, 4.882], [0.791, 9.607, 6.247], [10.185, 8.601, 6.377], [4.419, 8.109, 5.209], [4.319, 1.237, 2.452], [1.479, 2.79, 6.581], [0.255, 6.637, 9.027], [0.447, 7.684, 9.663], [8.363, 7.829, 8.046], [2.141, 3.757, 5.734], [7.354, 0.017, 2.116], [5.955, 6.556, 8.974], [5.486, 5.59, 8.376], [0.931, 7.278, 4.551]], "H": [[1.853, 4.884, 8.066], [8.911, 7.506, 8.939], [4.263, 0.365, 3.12], [4.205, 2.122, 3.099], [7.755, 9.565, 6.176], [10.281, 3.0, 4.449], [8.938, 3.627, 10.182], [9.89, 0.693, 9.951]], "N": [[4.956, 8.755, 1.2], [7.623, 8.329, 0.291], [9.598, 7.905, 2.247], [5.563, 9.313, 8.991], [2.993, 10.245, 0.128], [1.264, 0.502, 1.786], [4.273, 6.038, 1.977], [9.539, 1.128, 3.792], [6.856, 7.097, 2.548], [2.152, 8.147, 1.921]], "Si": [[7.294, 1.926, 6.222], [7.243, 4.123, 3.356], [2.819, 1.176, 1.267], [6.32, 0.436, 8.702], [6.063, 1.319, 1.606], [5.903, 5.582, 2.165], [8.517, 6.725, 2.992], [7.95, 0.762, 3.89], [6.837, 8.139, 9.187], [8.131, 3.987, 0.938], [3.705, 7.547, 1.37], [9.172, 8.88, 0.855], [5.608, 3.867, 7.825], [10.181, 1.261, 2.228], [5.239, 3.122, 10.034], [3.204, 5.487, 0.564], [6.62, 8.605, 1.692], [6.897, 4.991, 5.478], [4.643, 9.933, 10.323], [0.776, 7.303, 2.614], [1.648, 9.489, 0.907]]}}, "run_times": ["melt and quenches on learned NEPs in LAMMPS, and an anneal on PET-MAD-S 1.6, 6 runs (103 to 110 atoms): 3,496 to 7,760 s each on 4 vCPUs (AMD EPYC, Intel Xeon).", "r²SCAN+rVV10 relaxation in VASP, 4 runs (103 to 110 atoms): 227 to 835 s each on 16 vCPUs (AMD EPYC, Intel Xeon).", "a step, with no result, 3 runs: 49 to 2,294 s each on 16 vCPUs (AMD EPYC, Intel Xeon).", "r²SCAN+rVV10 elastic constants in VASP, 4 runs (103 to 110 atoms): 480 to 1,281 s each on 16 vCPUs (AMD EPYC, Intel Xeon).", "HSE06 levels in VASP, 3 runs (103 to 110 atoms): 98 to 148 s each on 16 vCPUs (AMD EPYC).", "r²SCAN optical spectrum in VASP, 3 runs (103 to 110 atoms): 358 to 682 s each on 16 vCPUs (AMD EPYC, Intel Xeon)."]}